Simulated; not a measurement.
{"formula": "Zr6AgZn5", "space_group": "Immm", "property": "Bader charges", "method": {"name": "r²SCAN, with Bader's analysis of the density", "program": "our DFT code", "known_error": "In our tests on over 100 crystals, our DFT code's and VASP's mean charges of an element differed by 0.01 e in the median, and by about 0.3 e at most, in perchlorates, where our DFT code's match a calculation with all the electrons."}, "notes": ["Sites are numbered by element in the order of the structure's list, and are given only where an element's atoms differ by 0.05 e or more.", "A Bader charge is not an oxidation state: in a salt it's usually smaller, and in an alloy it also counts how the atoms share the space.", "Our own script averages the atoms' charges, and gives any maximum of the density on a bond between two like atoms of a non-metal or metalloid to those atoms.", "Electrons between the atoms, as in an electride, count as an atom's unless the density has a maximum there."], "structure": {"cell": {"a": 4.729, "b": 6.682, "c": 14.199}, "sites": [["Zr", "4g", 0, 0.2566, 0], ["Zr", "8l", 0, 0.247, 0.331], ["Ag", "2b", 0, 0.5, 0.5], ["Zn", "2c", 0.5, 0.5, 0], ["Zn", "4i", 0, 0, 0.1625], ["Zn", "4j", 0.5, 0, 0.3327]], "relaxed_in": "r²SCAN", "starting_structure": "a calculated one from the Alexandria database"}, "values": {"mean_charges_e": {"Zr": 1.12, "Ag": -1.26, "Zn": -1.1}, "charges_of_unlike_sites_e": {"Zr1": 1.16, "Zr2": 1.11, "Zn1": -1.08, "Zn2": -1.06, "Zn3": -1.14}, "mean_basin_volumes_Å3": {"Zr": 16.9, "Ag": 22.5, "Zn": 20.0}}, "ground_state": {"method": "r²SCAN", "program": "our DFT code", "energy_above_hull_meV_per_atom": 40, "magnetic_order": "none"}, "run_times": {"this_property": ["Our DFT code, r²SCAN single point with Bader charges (12 atoms, 432 k-points): 12 s on 16 vCPUs (AMD EPYC)."]}}